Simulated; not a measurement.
{"formula": "CoSbS3", "space_group": "Pnma", "property": "band gap", "method": {"name": "HSE06, without phonons or spin–orbit coupling, but for the values that name the coupling", "program": "dft", "known_error": "In our tests on eight compounds of Cr, Fe, Co or Ni without moments, HSE06's gap was always wider than the measured one, by 0.5 to 2.3 eV, about as much as it lay above plain r²SCAN's."}, "notes": ["If this gap lies between the filled and the empty d levels of Co, HSE06 may overstate it, since in pyrite it sets such levels over 1 eV farther apart than GW does (Zhang and Jiang, 2021, Front. Chem. 9, 747972).", "HSE06's band edges were sought on its k-mesh, at points where the ground state's bands lie at or near their edges, and where its own levels pointed to a narrower gap. So a place that symmetry doesn't fix is usually taken from those bands, and is only rough.", "The change that spin–orbit coupling makes to the gap is from HSE06 made self-consistent with it.", "Coordinates of k are in the reciprocal axes of the conventional cell."], "structure": {"cell": {"a": 8.502, "b": 3.537, "c": 12.551}, "sites": [["Co", "4c", 0.1565, 0.25, 0.0463], ["Sb", "4c", 0.0191, 0.25, 0.6653], ["S", "4c", 0.1831, 0.25, 0.4925], ["S", "4c", 0.2813, 0.25, 0.2067], ["S", "4c", 0.4991, 0.25, 0.5969]], "relaxed_in": "r²SCAN", "starting_structure": "a calculated one from the Alexandria database"}, "values": {"band_gap_eV": 1.05, "gap_type": "indirect", "valence_top_at": "Γ", "conduction_bottom_at": "zone-boundary point k = (0, 0.5, 0.5)", "least_direct_gap_eV": 1.67, "least_direct_gap_at": "near k = (0, 0, 0.22)", "band_gap_with_spin_orbit_eV": 1.04, "least_direct_gap_with_spin_orbit_eV": 1.65}, "ground_state": {"method": "r²SCAN", "program": "dft", "energy_above_hull_meV_per_atom": 36, "band_gap_eV": 0.47, "band_gap_with_spin_orbit_eV": 0.46, "magnetic_order": "none"}, "run_times": {"this_property": ["HSE06 single point with band energies (20 atoms, 48 k-points, bands at 5 k-points): 42 s on 32 vCPUs (AMD EPYC).", "HSE06 single point with band energies (20 atoms, 12 k-points, bands at 1 k-point): 28 s on 16 vCPUs (AMD EPYC).", "HSE06+SOC single point with band energies (20 atoms, 12 k-points, bands at 1 k-point): 1.8 min on 32 vCPUs (AMD EPYC).", "Together these used 87 vCPU-minutes."]}}